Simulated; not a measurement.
{"formula": "Rb3Sb2Br9", "space_group": "P-3m1", "property": "an insulator's gap by GW with its levels iterated, and r²SCAN's screening held", "method": {"name": "evGW₀, starting from the crystal as relaxed in r²SCAN+rVV10", "program": "VASP 6.6.1; our DFT code", "as_run": ["evGW₀, by VASP on top of our DFT code's G₀W₀, on the structure that r²SCAN+rVV10 relaxed in our DFT code, without spin–orbit coupling or phonons. The levels in G are iterated, while the orbitals and the screening stay r²SCAN's."], "by_quantity": ["band gap, least direct gap: evGW₀"], "in_general": "The quasiparticle levels are put back into the Green's function until they reproduce themselves, while the orbitals and the screening stay r²SCAN's. That suits s and p semiconductors, and fails where r²SCAN's bands are poor. Spin–orbit coupling and phonons are left out. On nine simple solids it missed measured gaps, with phonons' effect removed, by 0.1 eV on average and 0.4 at worst. Our DFT code calculates the first step and VASP the further cycles. Our own scripts extrapolate the first step in plane waves and k-points, add the cycles' change, and interpolate onto denser bands."}, "notes": ["evGW₀, by VASP on top of our DFT code's G₀W₀, on the structure that r²SCAN+rVV10 relaxed in our DFT code, without spin–orbit coupling or phonons. The levels in G are iterated, while the orbitals and the screening stay r²SCAN's."], "values": {"band_gap_by_evGW₀_in_eV": 3.29, "least_direct_gap_by_evGW₀_in_eV": 3.29}, "structure": {"cell": {"a": 7.736, "c": 9.597}, "sites": [["Rb", "1a", 0, 0, 0], ["Rb", "2d", "1/3", "2/3", 0.3329], ["Sb", "2d", "1/3", "2/3", 0.8072], ["Br", "3e", 0.5, 0, 0], ["Br", "6i", 0.1658, 0.8342, 0.6582]], "relaxed_in": "r²SCAN+rVV10", "starting_structure": "a calculated one from the Materials Project"}, "notes_on_the_results": {"notes": ["Band gap by evGW₀: 3.29 eV, direct, at Γ. Other k-points, in another valley or along a flat band, lie so near an edge in energy that whether the gap is direct is too close to tell. Taken at face value, the conduction band is 0.02 eV higher at a point near k = (0, 0.23, 0.36) than at Γ. Here k is in the reciprocal axes of the conventional cell.", "Between the two edge states r²SCAN gives a gap of 1.99 eV, one step of GW from it gives 3.13 and evGW₀ gives 3.29.", "One step keeps only the share Z of the correction, 0.78 at the top and 0.79 at the bottom, and iterating the levels restores part of the rest.", "Convergence: the first step is our DFT code's, extrapolated in its k-mesh and basis, with a remainder that is fitted to higher cutoffs in small cells. What the cycles add to it is VASP's, on 6 k-points with the screening cut off at 100 eV. The numerical error is about ±0.08 eV, its largest part from the first step's extrapolations.", "Spin–orbit coupling narrows r²SCAN's gap by 0.12 eV, which isn't included."], "on_the_method": {"caveats": ["The numerical error is about ±0.08 eV, its largest part from the first step's extrapolations."], "uncertainty_of_the_calculation": {"band gap": "0.08 eV"}}}, "run_times": {"this_calculation": ["Our DFT code, G₀W₀@r²SCAN quasiparticle energies with their ground state, 3 runs (14 atoms): from 18 s (1 k-point, 1,189 bands, 100 eV screening cutoff) to 51 s (9 k-points, 1,189 bands, 100 eV screening cutoff) on 4 vCPUs (Intel Xeon), summing to 1.9 min.", "Our DFT code, G₀W₀@r²SCAN quasiparticle energies with their ground state, 2 runs (14 atoms): 18 s (18 k-points, 1,189 bands, 100 eV screening cutoff) and 18 s (1 k-point, 2,505 bands, 165 eV screening cutoff) on 16 vCPUs (AMD EPYC).", "Our DFT code, G₀W₀@r²SCAN quasiparticle energies with their ground state (14 atoms, 1 k-point, 4,846 bands, 260 eV screening cutoff): 50 s on 60 vCPUs (AMD EPYC).", "Our DFT code, r²SCAN+rVV10 single point with band energies (14 atoms, 18 k-points, bands at 5 k-points): 8 s on 4 vCPUs (Intel Xeon).", "Our DFT code, r²SCAN single point, 2 runs (14 atoms): 11 s (18 k-points) and 17 s (100 k-points) on 4 vCPUs (Intel Xeon).", "Our DFT code, r²SCAN single point with band energies (14 atoms, 18 k-points, bands at 44 k-points): 6 s on 16 vCPUs (AMD EPYC).", "Our DFT code, r²SCAN single point with band energies, 3 runs (14 atoms, 18 k-points): from 9 s (bands at 2 k-points) to 17 s (bands at 16 k-points) on 4 vCPUs (Intel Xeon), summing to 41 s.", "Our DFT code, r²SCAN+SOC single point with band energies (14 atoms, 18 k-points, with a search for the band edges over many further k-points): 10 s on 16 vCPUs (AMD EPYC)."]}}